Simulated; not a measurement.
{"title": "Electromigration: the electrons' wind on Ti as it jumps into a vacancy of Ti5Si3", "method": "Plane-wave PAW DFT, at 570 eV with a Fermi–Dirac smearing of 0.1 eV and no spin–orbit coupling, in a cell of 144 sites at the cold lattice. r²SCAN relaxed this named jump's ends, from shaken starts, and its path, by a nudged elastic band of five images that also tried three routes to the side, and searched its start and top for lower electronic states. Other routes through the crystal weren't searched here. On a spline through that band, and with no further relaxation, 11 images gave self-consistent Hamiltonians on 4×4×4 k-points, which the program projected on s, p and d orbitals on 2×2×2. The highest energy is that of a parabola through the top three. The wind is from our own script, and not from that program. It sets each Hamiltonian into the infinite crystal, solves for the scattered waves at the Fermi level (broadened by 0.06 eV) to all orders, fills them as a current would with one relaxation time for all, and sums their work on the atom and its yielding neighbours. Between images it interpolates the Hamiltonians by a cubic, and takes more points of that wherever the force peaks. PBEsol, RPBE and LAK take the same path, scaled to each one's own volume of the crystal, and start from the same spin state. This is a jump in the bulk, whereas atoms in a thin line mostly move along its boundaries and faces. LAK's energies aren't given.", "our tests": "From cells of 64 sites to ones of 108 or 125, r²SCAN's K changed by 1 to 11% for the own atoms of Al, Cu and Mo, by 9 µΩ·cm (over half of a value near zero) for Rh's, and by 40% for Ni in NiAl. From about 100 sites to twice as many, it changed by 7% for that jump and by 4% for one of Al in CuAl2. Twice as many images changed it by 2% or less for Mn in Cu and Nb in Al3Nb, by 3 and 12 µΩ·cm (17% and nearly all, of values near zero) for Ir in IrAl and Rh in RhSi, and by 6 to 48% for Co in Cu, Rh, Ir, W and Co2Si, whose electronic state seems to switch on the way. A band of 11 images changed it by at most 5% in five crooked jumps, and twice the broadening raised Mo's by 11%. On unrelaxed jumps in PBEsol, a rough second route through the program's own linear response gave the force at the top within about 15% in Cu and Al and 35% in Mo. The single relaxation time is untested, and matters most where electrons and holes nearly cancel.", "lab check": "This method missed its lab check. Against 14 firmly measured effective charges times resistivities, nearly all in noble or simple metals, the main method had the wrong sign in 1 (sodium, whose cold cell distorted), and erred by a factor of 1.7 on average, with a wrong sign counted as tenfold. Against 14 less certain ones it had the wrong sign in 4, and the factor was 3.3. In transition metals its sign was wrong in 3 of 4. Most measurements include the direct force, and laboratories differ severalfold. We found none for Ru, Mo, Rh, Ir, W or a compound.", "host": {"formula": "Ti5Si3", "structure": "Mn5Si3 type", "space group": "P6_3/mcm (193)", "a, b and c in r²SCAN, Å": [7.444, 7.444, 5.115]}, "jump": {"sites": "from the Ti site 4d to the Ti site 6g", "length, Å": 3.12, "in units of a, b and c": [-0.08, 0.33, 0.25], "its path, in r²SCAN": "With its copies this jump leads through the whole crystal."}, "result": {"about": "K is the current's work over the whole jump, divided by the jump's length, the charge e and the current density. It's negative where the atom is pushed along the electrons' flow, towards the anode, and K over the metal's resistivity is the wind's part of this jump's effective charge Z*. The field's direct force isn't in it. An element's measured Z* combines all the jumps that carry it through the crystal, and a solute's also has the flow of vacancies around it.", "the wind's coefficient K, in µΩ·cm, for a current along the jump": {"r²SCAN": 116, "PBEsol": 122, "RPBE": 102, "LAK": 104}, "K with the Fermi level 0.05 eV lower and higher, in r²SCAN": [120, 80], "direction": "As calculated, with the current along the jump, the wind pushes it against the electrons' flow in each method, and their range is 18% of their mean. K's real sign may be the opposite, since this method often had the wrong sign against the few, uncertain measurements in transition metals. This record's doubts may reach the sign too.", "K for other currents, over the jump's length in their direction, in r²SCAN": {"along c": 202, "across c": 99}, "the size of its mean force at 10 MA/cm², in r²SCAN, eV/µm": 0.12, "the highest energy over the start, with no current, eV": {"r²SCAN": 2.38, "PBEsol": 2.29, "RPBE": 2.15}, "rates": {"about": "The common logarithm of (kT/h) exp(−E/kT), per second, for this jump once the vacancy is there, with the highest energy as E. The prefactor is assumed, so it may be a power of ten or two off. In our tests, larger cells changed such barriers by up to 7%, or by up to about 2.5 powers of ten at 105 °C.", "105 °C": {"r²SCAN": -18.8, "PBEsol": -17.6, "RPBE": -15.8}, "400 °C": {"r²SCAN": -4.7, "PBEsol": -4.0, "RPBE": -2.9}}, "the highest energy over the end, for the jump back, eV": {"r²SCAN": 3.14, "PBEsol": 3.03, "RPBE": 2.88}}, "along the path, in r²SCAN": {"the atom's progress along the jump at each image, Å": [0.04, 0.25, 0.54, 0.9, 1.26, 1.63, 1.99, 2.35, 2.68, 2.94, 3.14], "energy at each image, eV": [0.0, 0.2, 0.84, 1.74, 2.29, 2.32, 1.74, 0.74, -0.12, -0.59, -0.76], "K in each stretch between images, µΩ·cm": [696, 130, -105, 48, 311, 486, 43, -2, -120, -388], "its nearest atoms in r²SCAN, Å": {"at the start": ["1 Ti at 2.56", "1 Ti at 2.59", "1 Si at 2.60", "1 Si at 2.62", "2 Si at 2.63", "2 Si at 2.65"], "at the top": ["1 Si at 2.38", "1 Si at 2.42", "1 Si at 2.44", "1 Ti at 2.63", "1 Ti at 2.68"]}, "the whole defect's resistivity, µΩ·cm per at.%": {"by our script, with Ziman's formula, along the jump": {"at the start": 77.7, "at the middle image": 161.0}, "at the start, as a mean over directions": {"by that formula": 69.0, "by the program's own solver, in r²SCAN": 63.7}}}, "doubts": ["Some of these results are doubtful; see the notes after them."], "series": ["The electrons' wind on the host atoms in conductors for wiring"], "structures, in r²SCAN": {"crystal": {"primitive vectors, Å": [[0.0, 0.0, 5.1154], [7.4436, 0.0, 0.0], [-3.7218, 6.4464, 0.0]], "atoms, Å": ["Ti 0 4.2976 2.5577", "Ti 3.7218 2.1488 0", "Ti 3.7218 2.1488 2.5577", "Ti 0 4.2976 0", "Ti 1.8619 0 3.8366", "Ti 0.9309 1.6124 1.2788", "Ti -2.7909 4.8339 1.2788", "Ti -0.9309 1.6124 3.8366", "Ti 2.7909 4.8339 3.8366", "Ti 5.5818 0 1.2788", "Si 4.5266 0 3.8366", "Si 2.2633 3.9202 1.2788", "Si -1.4585 2.5262 1.2788", "Si -2.2633 3.9202 3.8366", "Si 1.4585 2.5262 3.8366", "Si 2.917 0 1.2788"], "supercell, in primitive vectors": [[0, 1, 2], [0, -2, -1], [3, 0, 0]]}, "the jump's two sites, Å": [[0.0, 4.2976, 2.5577], [-1.8599, 6.4464, 3.8365]], "the atom and its nearest at the start, from its first site": ["Ti -0.011 0.055 -0.017", "Ti 0.009 -0.021 -2.571", "Ti -0.011 0.054 2.574", "Si -2.244 -0.29 1.278", "Si 0.877 2.149 1.28", "Si -0.795 2.149 -1.395", "Si 2.263 -0.371 -1.27", "Si -1.457 -1.762 -1.287", "Si 1.441 -1.749 1.279", "Ti 1.86 2.149 -1.262", "Ti -2.808 0.561 -1.31", "Ti 2.817 0.535 1.279", "Ti -0.947 -2.665 1.279", "Ti 0.926 -2.683 -1.285", "Ti -0.011 4.243 -0.017", "Ti -3.702 -2.124 0.006", "Ti 3.713 -2.148 0.002", "Si 0.788 2.149 -3.812", "Si -2.264 -0.379 -3.839"], "the atom and its nearest at the top, from its first site": ["Ti -0.938 1.105 0.358", "Si -0.798 2.284 -1.71", "Si -2.317 -0.549 1.462", "Si 0.987 2.206 1.374", "Ti 0.045 0.008 2.536", "Ti -2.864 0.616 -1.44", "Ti -0.043 -0.009 -2.465", "Si -1.459 -1.686 -1.148", "Ti -0.002 4.196 -0.044", "Ti 1.812 2.161 -1.231", "Ti -2.81 3.753 -1.298", "Si -0.764 2.131 3.899", "Si -2.238 4.586 1.261", "Ti -4.63 0.571 1.275", "Si 2.224 -0.376 -1.246", "Si 1.448 -1.777 1.276", "Ti 2.808 0.494 1.299", "Ti -0.011 4.255 2.56", "Ti -0.92 -2.748 1.316", "Ti -2.794 0.552 3.874", "Ti -3.728 -2.164 0.008"]}, "notes_on_the_results": {"doubts": ["This crystal has few carriers, and our tests were in good metals, so K may be far off."]}, "run_times": ["r²SCAN relaxation of the perfect crystal (16 atoms): 30 s on 8 vCPUs (AMD EPYC).", "r²SCAN relaxations and nudged elastic band in the DFT code, in which at least one calculation stopped for want of memory (143 atoms): 5,458 s on 16 vCPUs (Intel Xeon).", "r²SCAN relaxations and nudged elastic band in the DFT code (143 atoms): 518 s on one H100.", "r²SCAN single points along a jump, with their models in local orbitals, in the DFT code (143 atoms): 9,747 s on 32 vCPUs (Intel Xeon).", "PBEsol stresses of the perfect crystal, for its volume, in the DFT code (16 atoms): 74 s on 8 vCPUs (AMD EPYC).", "PBEsol single points along a jump, with their models in local orbitals, in the DFT code (143 atoms): 4,979 s on 32 vCPUs (AMD EPYC).", "RPBE stresses of the perfect crystal, for its volume, in the DFT code (16 atoms): 69 s on 8 vCPUs (AMD EPYC).", "RPBE single points along a jump, with their models in local orbitals, in the DFT code (143 atoms): 5,896 s on 32 vCPUs (AMD EPYC).", "LAK stresses of the perfect crystal, for its volume, in the DFT code (16 atoms): 56 s on 8 vCPUs (AMD EPYC).", "LAK single points along a jump, with their models in local orbitals, in the DFT code (143 atoms): 10,894 s on 32 vCPUs (AMD EPYC 9755).", "r²SCAN residual resistivity in the DFT code (143 atoms): 1,814 s on 16 vCPUs (AMD EPYC 9755)."]}